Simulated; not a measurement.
{"formula": "Sc2TiZn", "space_group": "P4/mmm", "property": "orbital make-up of the electronic states", "method": {"name": "r²SCAN, with Löwdin's projections of the states", "program": "our DFT code", "known_error": "In our tests on 61 crystals, our DFT code and VASP agreed within 0.05 eV on a centre and 1 point on a share nine times in ten, but another choice of orbitals often changes a share by 10 to 60% of itself, and typically moves a centre by 0.1 eV, or by 0.3 for an early metal's d and 0.7 for a metal's p."}, "notes": ["Our DFT code projects the states on free atoms' orbitals, made orthogonal by Löwdin's method, and our own script averages over energy, so counts and shares are approximate.", "A shell's centre is the mean energy of the middle 80% of its filled states, over all its element's atoms, and its marks are the means around their 10% and 90% points. Its count includes its share of the bonds, so a formally empty shell has one too.", "In our tests against measurement (in arXiv:1505.05245 and arXiv:2007.11150), r²SCAN put the d states of Zn and Cd 1.6 to 3.2 eV too high.", "Energies are from the Fermi level, and states are counted down to −17 eV. A shell may have gaps between its marks, so its centre is a mean and needn't be a level. Weight in a distant band can pull a mark far out, and the centre too.", "Densities of states are of both spins, and are converged to about 5%, except beside narrow peaks and in dips. Those at the Fermi level are averaged over about 0.1 eV, so beside a steep edge they take in its tail.", "The rest of the states lies in shells that aren't named, such as most elements' outer s, or in no orbital, as between the atoms. Most metals' empty p shells aren't projected on, so their neighbours' counts and shares take in part of that weight.", "The d shell of Sc is wide enough to take in part of the neighbours' states, so its weight in the filled states and at the Fermi level can be too high.", "The remaining notes are on the crystal's structure and ground state.", "r²SCAN can give a metal moments that are too large, or that the real one lacks, and can choose the wrong order."], "values": {"filled_shells": {"Sc 3d": {"electrons_per_atom": 2.0, "centre_eV": -1.13, "lower_mark_eV": -3.3, "upper_mark_eV": -0.3}, "Ti 3d": {"electrons_per_atom": 2.9, "centre_eV": -0.76, "lower_mark_eV": -1.7, "upper_mark_eV": -0.3}, "Zn 3d": {"electrons_per_atom": 9.9, "centre_eV": -7.12, "lower_mark_eV": -7.3, "upper_mark_eV": -7.0}}, "states_at_the_fermi_level_per_eV_per_atom": 0.58, "mean_states_per_eV_per_atom_in_ranges_from_the_fermi_level": {"−1.5 to 0 eV": 1.14, "−0.3 to 0 eV": 0.84, "0 to 0.3 eV": 0.5, "0 to 1.5 eV": 0.91}, "shares_at_the_fermi_level_percent": {"Sc 3d": 53, "Ti 3d": 23, "the rest": 24}, "states_at_the_fermi_level_per_eV_per_atom_of_its_element": {"Sc 3d": 0.61, "Ti 3d": 0.53, "Zn 3d": 0.01}}, "structure": {"cell": {"a": 3.191, "c": 7.827}, "sites": [["Sc", "2g", 0, 0, 0.2654], ["Ti", "1c", 0.5, 0.5, 0], ["Zn", "1d", 0.5, 0.5, 0.5]], "relaxed_in": "r²SCAN", "starting_structure": "a calculated one from the Alexandria database"}, "ground_state": {"method": "r²SCAN", "program": "our DFT code", "energy_above_hull_meV_per_atom": 68, "magnetic_order": "antiferromagnetic"}, "notes_on_the_results": {"notes": ["Within 1.5 eV of the Fermi level the density of states, per eV and atom and averaged over about 0.1 eV, is highest (2.04) at −0.55 eV. It stays above half of that from −0.93 to −0.23 eV. Within 1.5 eV of the Fermi level it is lowest (0.48) at +0.10 eV."]}, "run_times": {"this_property": ["Our DFT code, r²SCAN single point with density of states (8 atoms, 320 k-points, 2,025-point k-mesh for the density of states, spin-polarised): 20 s on 16 vCPUs (Intel Xeon)."]}}